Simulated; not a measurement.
{"step": "IrO(cod)* → Ir(cod)* + O*", "abbreviations": {"cod": "1,5-cyclooctadiene, C8H12"}, "face": "Ir(111)", "about": "Part of a network of reactions for the thermal atomic layer deposition of Ir on itself. The slab was cut from the crystal at rev-vdW-DF2's lattice (a = 3.859 Å), and is 11.1 Å thick, with its lowest 67% of atoms held. In rev-vdW-DF2's tests of this slab with Cl, CO and an adatom, a finer k-mesh than the energies' moved an energy of adsorption by up to 0.02 eV (1.0%), a wider cell (where the site was the same) by 0.05 eV (2.3%), and more held layers by 0.06 eV (2.9%), where the percentages are of those energies' mean size.", "method": "Plane-wave PAW DFT in our DFT code. rev-vdW-DF2 made the structures and vibrations, from starts that learned potentials proposed, and r²SCAN+rVV10, optB88-vdW and RPBE are single points on those structures. optB88-vdW is close kin to rev-vdW-DF2, so their agreement shows little, and RPBE has no dispersion, so it binds large fragments too weakly. A star marks what is adsorbed. Each fragment is alone in its cell on a clean face, where a film that grows is crowded and rough. Energies are electronic, with no zero-point energy unless they say so. The slab is Ir150, with its lowest 100 atoms held, in a cell of 1.61 nm² by 30 Å, with a dipole correction. Its k-mesh is 2×2 shifted for structures and 3×3 shifted for energies, which are extrapolated from a Gaussian smearing of 0.2 eV. Each energy had a search for lower electronic states. rev-vdW-DF2's also tested for a magnet, and the other methods have spin only where it found one. Wavenumbers are with the slab held still, so by the reduced mass the stretch of a bond to one of its atoms is too low, by up to about half where that atom is much the lighter. Reactants and products are each at their lowest found, and apart, from runs that aren't among those timed here. Atoms count as bonded within 1.22 times the sum of their covalent radii plus 0.1 Å, and hollows of different stacking aren't told apart.", "search": "The learned potential PET-MAD began 18 scans and 40 guesses with the bonds half made, and refined the lowest, which it also tried at 24 other places. Another learned potential climbed from 32 copies of the lowest tops. DFT tried 3 of the lowest paths, and a lower one may exist. Moves between sites and conformers are taken to be faster than the step. One calculator jumped between all these structures, which is the likely cause of any warning on its trajectory's energy.", "known_errors": ["Against 15 barriers of small molecules on Ru, Rh, Ir and NiAl, derived from measurements (three are those of functionals that match molecular beams, one of them RPBE), the mean absolute error was 0.41 eV (46% of the mean size) in rev-vdW-DF2, 0.50 (55%) in r²SCAN+rVV10, 0.35 (39%) in optB88-vdW and 0.16 (18%) in RPBE. On average rev-vdW-DF2 put the 7 from the gas 0.56 eV (77%) too low, the 5 splittings on the surface 0.29 eV (31%) too low and the 3 recombinations 0.28 eV (22%) too high. In rev-vdW-DF2, 29 differences between them of over 0.2 eV (0.87 on average) were 58% off, and 86% had the right sign. So rev-vdW-DF2 missed our pass mark (0.2 eV and 25%, with differences under 50% off and 85% right in sign). RPBE met it. Trends between faces are barely tested. No measured case had a halogen, a precursor or a large ligand, or was on Mo or a silicide.", "In all 26 whole reactions that were checked against tabulated enthalpies (of metal halides, carbonyls and RuO₄), all four methods put the way from the gaseous precursor to the film too far uphill, by a mean 1.6 to 1.9 eV a molecule (47% to 57% of the mean size). Their spread doesn't show this error, and how it's shared among the steps is unknown.", "A random 162 steps were searched again on PET-MAD alone, about three times as hard and from another seed. In rev-vdW-DF2 its top was over 0.1 eV lower (about 14% of a typical barrier) in 24, and that much higher in 11. Only 10 of the lower ones were converged saddles that lead to the products, and those were at most 0.5 eV lower.", "As a test of the program alone, VASP made r²SCAN+rVV10 single points on the same structures for 1099 steps of smaller fragments without spin. Its barriers differed from our DFT code's by a mean 0.004 eV (0.6% of their mean size), and by at most 0.03."], "outcome": "The top is a saddle that was converged on DFT's forces, with a negative curvature along its mode. DFT relaxations from its two sides gave the structures before and after it. Those could stop at 0.05 eV/Å, so either may be a shelf and no true minimum.", "top_above_the_reactants_eV": {"rev-vdW-DF2": 0.07, "r²SCAN+rVV10": 0.1, "optB88-vdW": 0.07, "RPBE": 0.03, "range": "0.07 eV, of values near zero (0.03 eV without RPBE)"}, "reaction_energy_eV": {"rev-vdW-DF2": -0.28, "r²SCAN+rVV10": -0.28, "optB88-vdW": -0.27, "RPBE": -0.35, "range": "0.08 eV, 27% of their mean size (0.01 eV without RPBE)", "signs": "agree"}, "rates": {"about": "By transition-state theory, at kT/h over the highest in free energy of the top and the two sides, with no tunnelling, diffusion or count of equivalent paths. Where two fragments meet, a constant is per site, and is to be multiplied by both coverages. The adsorbate's atoms vibrate harmonically on a rigid slab, with imaginary modes and those under 50 cm⁻¹ raised to that, which understates the entropy of what is loosely bound.", "°C": [200, 300, 400], "forward": {"rev-vdW-DF2_zero_point_change_to_the_top_eV": -0.04, "rev-vdW-DF2_prefactor_over_the_top_at_300_°C_per_s": "8.3e+12", "log10_rate_constant_per_s": {"rev-vdW-DF2": [12.5, 12.6, 12.7], "r²SCAN+rVV10": [12.2, 12.4, 12.5], "optB88-vdW": [12.5, 12.6, 12.7], "RPBE": [13.0, 13.0, 13.0], "range": [0.8, 0.6, 0.5], "range_without_RPBE": [0.3, 0.2, 0.2]}}, "backward": {"rev-vdW-DF2_zero_point_change_to_the_top_eV": -0.01, "rev-vdW-DF2_prefactor_over_the_top_at_300_°C_per_s": "4.5e+12", "log10_rate_constant_per_s": {"rev-vdW-DF2": [9.1, 9.7, 10.2], "r²SCAN+rVV10": [8.8, 9.5, 10.0], "optB88-vdW": [9.1, 9.7, 10.2], "RPBE": [8.7, 9.4, 9.9], "range": [0.4, 0.3, 0.3], "range_without_RPBE": [0.3, 0.2, 0.2]}}}, "in_rev-vdW-DF2": {"apart": {"IrO(cod)*": "Ir to 3 Ir; O to 2 Ir", "Ir(cod)*": "Ir to 3 Ir", "O*": "O to 3 Ir"}, "along_the_path": {"before": {"eV_against_the_top_on_the_structures_mesh": -0.01, "parting_Ir1–O22_Å": 2.22, "bonded": "Ir to 3 Ir; O to 2 Ir"}, "top": {"eV_against_the_top_on_the_structures_mesh": 0.0, "parting_Ir1–O22_Å": 2.33, "bonded": "Ir to 3 Ir; O to 2 Ir"}, "after": {"eV_against_the_top_on_the_structures_mesh": -0.21, "parting_Ir1–O22_Å": 3.05, "bonded": "Ir to 3 Ir; O to 3 Ir"}}, "at_the_top": {"bonds_to_the_slab_Å": {"Ir1–Ir(s)": [2.6, 2.63, 2.7], "O22–Ir(s)": [2.05, 2.05]}, "own_bonds_Å": {"Ir1–C2": 2.17, "Ir1–C4": 2.17, "C2–C4": 1.42, "C4–C6": 1.52, "C6–C9": 1.54, "Ir1–C12": 2.14, "C9–C12": 1.51, "Ir1–C14": 2.13, "C12–C14": 1.44, "C14–C16": 1.52, "C2–C19": 1.51, "C16–C19": 1.54, "Ir1–O22": 2.33}, "bader_charge_e": -0.29, "bader_charges_e": {"Ir1": 0.45, "C2": -0.07, "C4": -0.09, "C6": 0.05, "C9": 0.06, "C12": -0.09, "C14": -0.08, "C16": 0.05, "C19": 0.05, "O22": -0.79}, "work_function_eV": {"clean": 5.75, "with_it": 4.89}, "d_band_centre_of_the_bonded_atoms_when_clean_eV": -2.13, "largest_move_of_a_slab_atom_Å": 0.09, "wavenumbers_cm-1": "49i 45 46 59 81 87 116 167 177 244 251 306 323 355 387 451 469 473 497 561 667 680 770 789 812 812 854 859 875 946 959 974 979 990 1052 1071 1140 1156 1165 1193 1211 1217 1277 1283 1311 1316 1337 1345 1399 1413 1429 1435 1437 1462 2906 2907 2917 2940 2949 2957 2959 2965 2985 2994 3003 3017", "structure_Å": "Ir1 0.00 0.00 2.15; C2 1.76 -0.49 3.32; H3 2.41 -1.14 2.71; C4 0.62 -1.10 3.91; H5 0.44 -2.15 3.66; C6 -0.01 -0.60 5.21; H7 -0.34 -1.47 5.80; H8 0.75 -0.08 5.81; C9 -1.21 0.31 4.92; H10 -1.40 0.99 5.78; H11 -2.12 -0.30 4.81; C12 -1.04 1.11 3.65; H13 -1.97 1.50 3.22; C14 0.17 1.80 3.28; H15 0.02 2.66 2.60; C16 1.42 1.90 4.13; H17 1.14 1.90 5.20; H18 1.91 2.86 3.94; C19 2.43 0.76 3.83; H20 3.04 0.53 4.72; H21 3.13 1.10 3.05; O22 -1.24 -1.87 1.55; Ir(s) 0.15 -1.55 0.08; Ir(s) -1.26 0.91 0.03; Ir(s) 1.47 0.84 0.05; Ir(s) -2.63 -1.52 0.08"}}, "notes": ["Whatever has over nine atoms other than H is in a wider cell than the rest. Each energy is taken against its own cell's clean slab."], "run_times": ["a search for a fragment's poses with the learned potential PET-MAD (172 atoms): 540 s on 16 vCPUs (AMD EPYC).", "a search for a step's saddles with the learned potential PET-MAD (172 atoms): 757 s on 16 vCPUs (AMD EPYC).", "rev-vdW-DF2 search for a saddle and its ends in our DFT code, with the learned potential PET-MAD choosing the steps (172 atoms): 2,356 s on 16 vCPUs (AMD EPYC).", "rev-vdW-DF2 relaxation of a slab in our DFT code (150 atoms): 177 s on 16 vCPUs (AMD EPYC).", "a run of our DFT code that needed more memory, 2 runs (150 to 172 atoms): 241 to 260 s each on 16 vCPUs (AMD EPYC).", "rev-vdW-DF2 single point on a slab in our DFT code, with a search for lower electronic states, 2 runs (150 to 172 atoms): 658 to 962 s each on 32 vCPUs (AMD EPYC).", "r²SCAN+rVV10 single point on a slab in our DFT code, with a search for lower electronic states, 2 runs (150 to 172 atoms): 475 to 612 s each on 16 vCPUs (AMD EPYC).", "optB88-vdW single point on a slab in our DFT code, with a search for lower electronic states, 2 runs (150 to 172 atoms): 189 to 194 s each on 16 vCPUs (AMD EPYC).", "RPBE single point on a slab in our DFT code, with a search for lower electronic states, 2 runs (150 to 172 atoms): 123 to 169 s each on 16 vCPUs (AMD EPYC).", "rev-vdW-DF2 single point on a slab in our DFT code, with a search for lower electronic states (150 atoms): 111 s on 16 vCPUs (AMD EPYC).", "searches for saddles and their ends with a learned potential, and not DFT (172 atoms): 24 s on one shared H100.", "rev-vdW-DF2 force constants of an adsorbate by finite differences in our DFT code, 4 runs (172 atoms): 1,434 to 1,832 s each on 16 vCPUs (AMD EPYC)."]}